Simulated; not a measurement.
{"property": "migration barrier of a dopant or an impurity", "host": "Al2O3", "host_structure": "corundum", "guest": "Co", "defect": "interstitial Co", "charge": 3, "unpaired_electrons": 0, "choice_of_charge": "A rough first look in r²SCAN tried the charges +3, +2, +1 and 0. This one was taken as the lowest of those over part of the gap. It needn't be the stable one at a given Fermi level.", "definition": "The highest point of the lowest path that was found on which the guest can travel without end in at least one direction, counted from the defect's lowest form (a form is a relaxed local minimum), at a fixed charge and spin. As for diffusion in equilibrium, the path needn't pass through that form, though a guest that starts there has to get out of it first. The guest may take a host atom's site while that atom stays beside it (within 3.3 Å for the lowest form, unless the path has a lower one, and about 4.7 Å on the way, or 0.3 Å more in the larger cell). It leaves out the energy to form the defect, and any trapping at others.", "method": "Plane-wave PAW DFT in our DFT code, on the host's r²SCAN lattice, with the supercell fixed and all atoms free. Forms were relaxed from many starts and joined by climbing-image elastic bands, in r²SCAN at 420 eV, in 80 sites with one mean-value k-point. The search then went on from its low forms and hops in 270 sites with the Γ point. In all it took 362 relaxations and 336 bands in r²SCAN. r²SCAN's barrier is from single points on the deciding structures, at 520 eV with one mean-value k-point. This spin's search had no spin polarisation, but single points showed that the saddle that is highest as a closed shell is lower once opposite spins may part. So the path's hops were relaxed again with spin polarisation and no net moment (broken symmetry), from the highest down, until the one that sets the barrier had been. Each kept its ends fixed, and began from the triplet's moments with those on one side reversed. Such a state mixes the singlet with higher spins, and the barrier has no spin projection. The HSE06 runs that are listed aren't used. A charged cell has a uniform background, and no correction, which would nearly cancel in a barrier. There is no zero-point, thermal, spin–orbit or added dispersion term.", "known_errors": "Against measured barriers of interstitials, r²SCAN missed 13 in covalent semiconductors, mostly silicon, by 0.11 eV on average (at worst 0.75 too low); 5 of H, Li and He in TiO₂, SnO₂ and In₂O₃ by 0.42 eV on average (at worst 1.15 too low); and 10 loosely measured ones, most in nitrides, by 0.43 eV on average (at worst 1.15 too low). HSE06 did about as well. None was of a halogen or in HfO₂, ZrO₂ or Al₂O₃, and a measured barrier can include trapping or be along a harder direction. The search can miss a lower form or path. A second one, with other random starts and twice the effort, moved 3 of 97 barriers by over 0.1 eV. VASP, on the same structures, came within 0.02 eV of 18 r²SCAN barriers of closed-shell defects in hosts with a gap, on average, and 0.11 at worst. None of those checks was of a broken-symmetry barrier, which needn't be nearer the truth than the closed shell's.", "doubts": ["Some of these results are doubtful; see the notes after them."], "migration_barrier_eV": {"r2SCAN": 3.89, "HSE06": null}, "r2SCAN_barrier_is_for_travel": "at least along [0 0 1], and perhaps in more directions, which were calculated only with closed shells", "why_null": {"HSE06": "HSE06 was run only as a closed shell, which in r²SCAN isn't the lowest electronic state at one or more of this path's saddles."}, "directions": null, "path": {"about": "Structures and energies here are r²SCAN's as relaxed, before the final single points, and energies count from form A. A letter stands for all of a form's copies by symmetry, and a hop may be taken either way. Up to five of the lowest forms are listed, with those on the path. Other atoms than those named may lie well off their sites. A hop with an expectation of S² was relaxed with spin polarisation, but for its ends, which keep the closed shell's structures, so that their energies are upper bounds. The forms and any other hops are closed shells. Apart from form A they may be too high for that reason, and so can't be ranked against the spin-polarised hops. Those that are likeliest to be are null. The record's other entries that were calculated only with closed shells, such as its directions, are null.", "forms": {"A": {"r2SCAN_energy_eV": 0.0, "is": "Co between the sites. Nearest to the guest are 6 O at 1.88 Å and 2 Al at 2.27 Å."}, "B": {"r2SCAN_energy_eV": 0.39, "is": "Co 0.3 Å from a site of Al, with a displaced Al atom 2.2 Å from it. Nearest to the guest are 6 O at 1.83 to 1.97 Å and 1 Al at 2.22 Å."}, "C": {"r2SCAN_energy_eV": 0.93, "is": "Co on a site of Al, with a displaced Al atom 2.8 Å from it. Nearest to the guest are 6 O at 1.89 to 1.98 Å."}, "D": {"r2SCAN_energy_eV": null, "is": "Co between the sites. Nearest to the guest are 6 O at 1.86 to 1.91 Å and 2 Al at 2.27 to 2.28 Å."}, "E": {"r2SCAN_energy_eV": null, "is": "Co 0.3 Å from a site of Al, with a displaced Al atom 2.2 Å from it. Nearest to the guest are 6 O at 1.83 to 1.96 Å and 1 Al at 2.25 Å."}, "F": {"r2SCAN_energy_eV": 2.42, "is": "Co between the sites, with a displaced Al atom 3.3 Å from it. Nearest to the guest are 6 O at 1.87 to 1.97 Å."}}, "hops": [{"hop": 1, "between": ["F", "A"], "largest_moves": "Al by 2.7 Å", "r2SCAN_energies_along_it_eV": null}, {"hop": 2, "between": ["F", "C"], "largest_moves": "Co by 1.8 Å", "r2SCAN_energies_along_it_eV": [2.42, 3.13, 3.79, 2.78, 1.35, 0.93], "expectation_of_S_squared_at_its_saddle": 1.4}, {"hop": 3, "between": ["C", "E"], "largest_moves": "Al by 2.7 Å", "r2SCAN_energies_along_it_eV": [0.93, 2.05, 3.56, 3.89, 3.4, 2.38, 1.95], "is_the_highest": true, "expectation_of_S_squared_at_its_saddle": 0.0}, {"hop": 4, "between": ["B", "E"], "largest_moves": "Al by 1.5 Å", "r2SCAN_energies_along_it_eV": null}, {"hop": 5, "between": ["B", "B"], "largest_moves": "Co by 2.0 Å, Al by 1.7 Å and Al by 1.7 Å", "r2SCAN_energies_along_it_eV": null}], "a_sequence_of_hops_that_repeats": [1, 2, 3, 4, 5, 4, 3, 2, 1], "at_the_highest_saddle": "Nearest to the guest are 6 O at 1.85 to 1.94 Å."}, "other_spins_with_energies_over_this_lowest_form": [{"unpaired_electrons": 4, "lowest_form_eV": {"r2SCAN_in_the_smaller_cell": 1.56}, "top_of_its_path_eV": {"r2SCAN_in_the_smaller_cell": 4.15}}, {"unpaired_electrons": 2, "lowest_form_eV": {"r2SCAN": 1.25}, "top_of_its_path_eV": {"r2SCAN": 3.87}}], "r2SCAN_as_relaxed_by_sites_in_the_supercell_eV": {"270": 3.89}, "structures": {"about": "The cells are the host's r²SCAN ones. The atoms are those within 4.5 Å of the guest, in Å from it, as r²SCAN relaxed them. The saddle needn't lie beside the lowest form.", "space_group": "R-3c (167)", "conventional_cell_ang": [[4.759, 0.0, 0.0], [-2.379, 4.121, 0.0], [0.0, 0.0, 12.995]], "supercell_ang": [[-7.138, -12.364, 0.0], [-7.138, 12.364, 0.0], [0.0, -8.242, -12.995]], "lowest_form": ["Co 0.00 0.00 0.00", "O 1.55 0.03 1.05", "O 0.75 1.36 -1.05", "O 0.81 -1.33 -1.05", "O -0.81 1.33 1.05", "O -1.55 -0.03 -1.05", "O -0.75 -1.36 1.05", "Al 0.00 0.00 -2.27", "Al 0.00 0.00 2.27", "Al -0.03 -2.84 -0.24", "Al 2.44 -1.44 0.24", "Al 2.47 1.39 -0.24", "Al -2.47 -1.39 0.24", "Al -2.44 1.44 -0.24", "Al 0.03 2.84 0.24", "O 1.43 -2.74 1.08", "O -1.66 -2.61 -1.08", "O 3.09 -0.13 -1.08", "O -3.09 0.13 1.08", "O 1.66 2.61 1.08", "O -1.43 2.74 -1.08", "O 0.71 -1.29 3.31", "O 1.48 -0.03 -3.31", "O -0.76 -1.27 -3.31", "O -1.48 0.03 3.31", "O 0.76 1.27 3.31", "O -0.71 1.29 -3.31", "Al 0.03 -2.80 2.46", "Al -2.41 -1.43 -2.46", "Al 2.44 -1.38 -2.46", "Al -2.44 1.38 2.46", "Al -0.03 2.80 -2.46", "Al 2.41 1.43 2.46", "O 3.08 -2.62 -1.09", "O 3.81 1.35 1.09", "O -0.73 -3.98 1.09", "O -3.81 -1.35 -1.09", "O 0.73 3.98 -1.09", "O -3.08 2.62 1.09", "O 4.04 -1.48 1.09", "O 0.73 -4.24 -1.09", "O 3.30 2.75 -1.09", "O -3.30 -2.75 1.09", "O -4.04 1.49 -1.09", "O -0.73 4.24 1.09"], "highest_saddle": ["Co 0.00 0.00 0.00", "O 0.71 1.26 1.16", "O 0.69 -1.27 1.19", "O 1.62 0.09 -1.00", "O -0.83 -1.50 -0.83", "O -1.61 -0.07 1.06", "O -0.94 1.19 -1.21", "Al 0.03 0.01 2.55", "Al -0.95 -0.71 -2.31", "Al 2.36 1.37 0.26", "Al 0.02 -2.80 0.32", "Al -2.48 1.41 0.25", "Al -2.56 -1.43 -0.21", "O 1.59 2.61 -1.08", "O 1.37 -2.75 -1.07", "Al 2.34 -1.36 -1.87", "O -3.15 0.07 -1.02", "O 0.61 -1.24 -3.04", "Al -0.03 2.75 -1.96", "Al -0.06 2.77 1.96", "Al 2.40 -1.38 1.97", "O -1.73 -2.74 1.06", "O -1.67 2.82 1.06", "O 3.27 0.00 1.11", "Al -2.41 -1.38 2.23", "Al 2.33 1.39 -2.41", "O -0.79 1.47 3.26", "O 0.69 1.49 -3.29", "O 1.65 -0.10 3.30", "O -0.95 -1.35 3.33", "Al -2.51 1.47 -2.47", "Al 0.00 -2.98 -2.41", "O -1.71 0.15 -3.52", "O 3.78 1.36 -1.08", "O -3.14 2.61 -1.09", "O -0.77 -4.03 -1.05", "O -3.94 -1.33 1.04", "O 3.06 2.85 1.09", "O 3.06 -2.86 1.08", "O 0.87 4.11 1.09", "O -1.57 -2.50 -3.21", "Al 0.02 0.15 -4.37", "O 0.89 -4.14 1.11", "O 3.98 -1.49 -1.07", "O -0.77 4.20 -1.08", "O -4.09 1.25 1.10", "O 3.01 -0.13 -3.24", "O -3.34 -2.81 -0.99", "O 1.61 -2.63 3.26", "O 1.41 2.74 3.26"]}, "notes_on_the_results": {"doubts": ["The path was chosen, and its forms were relaxed, as closed shells. Only its highest hops were then relaxed with spin polarisation, so another path could be lower.", "At the saddle of hop 2, ⟨S²⟩ is above 1, so a quintet or higher spin is mixed in too.", "At the saddle of hop 2 the triplet is lower still, by 0.44 eV, so the defect may change its spin there.", "Yamaguchi's spin projection, with the triplet's ⟨S²⟩ of 2.19, would put the pure singlet at the saddle of hop 2 at roughly 4.6 eV. So the barrier may be much too low. That formula allows only for the triplet, though, so it's unreliable here."]}, "warnings_in_any_run_including_those_set_aside": {"cutoff_below_recommended": "The cutoff of 420 eV is below the recommended 500 eV.", "changed_orbitals": "An atom's p, d or f electrons moved to other orbitals or atoms between two SCF runs.", "neb_electronic_states": "The barrier may be based on energies from two different electronic states.", "neb_end_point": "The first end point is at least 1.509 eV higher than another geometry on the same side of the energy maximum, so the barrier from this end point is underestimated.", "changed_spin": "The magnetic moment of an atom or the cell changed by 0.2 Bohr magnetons between two SCF runs.", "lost_moment": "An atom or the cell lost its initial magnetic moment."}, "run_times": ["a first look at one charge, with several r²SCAN relaxations side by side, in our DFT code (81 atoms): 280 s on 16 vCPUs (AMD EPYC).", "a stretch of the search, which is many r²SCAN relaxations and elastic bands, in our DFT code, 9 runs (81 to 271 atoms): 1,127 to 6,339 s each on 16 vCPUs (AMD EPYC).", "r²SCAN single point, in our DFT code, 12 runs (81 atoms): 8 to 23 s each on 16 vCPUs (AMD EPYC).", "r²SCAN single point, at the higher cutoff and on the finer mesh, in our DFT code, 5 runs (271 atoms): 47 to 120 s each on 16 vCPUs (AMD EPYC).", "relaxations in r²SCAN and then in HSE06, in our DFT code, 3 runs (81 atoms): 47 to 176 s each on 16 vCPUs (AMD EPYC).", "elastic bands in r²SCAN and then in HSE06, with their ends' relaxations, in our DFT code, 2 runs (81 atoms): 325 to 669 s each on 16 vCPUs (AMD EPYC).", "HSE06 single point, in our DFT code, 2 runs (81 atoms): 40 to 99 s each on 16 vCPUs (AMD EPYC).", "r²SCAN single points that test a closed shell against spin-polarised states, in our DFT code (271 atoms): 240 s on 16 vCPUs (AMD EPYC).", "r²SCAN elastic band with opposite spins free to part, with its single points, in our DFT code, 2 runs (271 atoms): 664 to 1,093 s each on 16 vCPUs (Intel Xeon).", "r²SCAN and HSE06 single points that test a closed shell against spin-polarised states, in our DFT code, 2 runs (81 atoms): 216 to 234 s each on 16 vCPUs (AMD EPYC)."]}